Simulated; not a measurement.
{"formula": "ScNbSn", "space_group": "P4/nmm", "property": "relaxed structure and formation energy", "method": {"name": "r²SCAN", "program": "dft", "known_error": "On alloys and other crystals with few anions or none in our tests, it missed measured formation enthalpies by 0.05 eV per atom and volumes by 1.5% on average. Its competing phases and elements may have used any of our builds. Put on one zero, their energies agreed within 0.13 meV per atom in nine of ten, but about one magnetic run in fifty ended in another state."}, "notes": ["A learned potential took the relaxation's first steps, and DFT finished it. No distortion of lower symmetry was looked for, except any that an order of spins or orbitals brings, so the crystal may be unstable against one.", "The values with spin–orbit coupling rest on a further run, with no atom moved and the spins started along c. All the others leave it out.", "The hull is built from a list of measured and predicted phases of these elements, in the same method. Most of those were relaxed by a learned potential and then loosely by DFT, which in a few left the potential's cell as it was.", "In our tests the cohesive energies of 22 transition metals missed by 0.4 eV per atom on average, and a compound carries its elements' errors in proportion.", "The states at the Fermi level are averaged over about 0.1 eV.", "Our list of phases has no other structure of this formula, so none was compared.", "r²SCAN puts grey tin, the reference for Sn, about 0.1 eV per atom too far below white tin, the metal (against the real difference in Mehl et al., arXiv:2010.07168). So a metal's formation energy can be about 0.1 eV too high for each Sn atom, as our fit to measured intermetallics also finds, with a wide scatter. That changes its energy above the hull only where elemental Sn is a competing phase."], "caution": "Some of these results are doubtful; see the notes after them.", "values": {"formation_energy_eV_per_atom": -0.491, "energy_above_hull_meV_per_atom": 24, "cohesive_energy_eV_per_atom": 5.06, "band_gap_eV": 0.0, "states_at_fermi_level_per_eV_per_atom": 0.6, "unenhanced_sommerfeld_coefficient_mJ_per_K2_per_mol_of_atoms": 1.42, "density_g_per_cm3": 6.55, "volume_Å3_per_atom": 21.68, "magnetic_order": "ferromagnetic", "kind_of_order_is_decided_in_this_method": false, "net_moment_μB_per_formula_unit": 0.54, "formation_energy_with_spin_orbit_eV_per_atom": -0.492, "band_gap_with_spin_orbit_eV": 0.0, "states_at_fermi_level_with_spin_orbit_per_eV_per_atom": 0.61, "dimensions_of_bonding": 3, "is_polar": false, "nearest_neighbours_Å": {"Nb–Nb": 2.89, "Nb–Sn": 2.93, "Sc–Sn": 2.95}, "neighbours": {"Sc": "5 Sn (4 at 2.95 and 1 at 3.01 Å) and 4 Nb at 3.36 Å", "Nb": "4 Nb at 2.89 Å, 4 Sn at 2.93 Å and 4 Sc at 3.36 Å [cuboctahedron]", "Sn": "4 Nb at 2.93 Å and 5 Sc (4 at 2.95 and 1 at 3.01 Å)"}, "shortest_distances_of_other_pairs_Å": {"Sc–Sc": 3.78}, "lowest_mixture_of_other_formulas": [{"formula": "Nb3Sn", "space_group": "Pm-3n", "share_of_atoms": 0.444, "formation_energy_eV_per_atom": -0.226, "structure_is_from": "the Materials Project"}, {"formula": "Sc5Sn3", "space_group": "P6_3/mcm", "share_of_atoms": 0.381, "formation_energy_eV_per_atom": -0.753, "structure_is_from": "the Materials Project"}, {"formula": "Sc6Sn5", "space_group": "Ibam", "share_of_atoms": 0.175, "formation_energy_eV_per_atom": -0.729, "structure_is_from": "the Materials Project"}], "energy_above_that_mixture_meV_per_atom": 24}, "structure": {"origin_choice": 2, "cell": {"a": 4.092, "c": 7.767}, "sites": [["Sc", "2c", 0.25, 0.25, 0.3436], ["Nb", "2a", 0.75, 0.25, 0], ["Sn", "2c", 0.25, 0.25, 0.7306]], "relaxed_in": "r²SCAN", "before_relaxation": {"source": "a calculated one from the Alexandria database", "space_group": "P4/nmm", "origin_choice": 2, "cell": {"a": 4.103, "c": 7.754}, "sites": [["Sc", "2c", 0.25, 0.25, 0.3414], ["Nb", "2a", 0.75, 0.25, 0], ["Sn", "2c", 0.25, 0.25, 0.7273]]}}, "notes_on_the_results": {"notes": ["In a separate calculation of its elastic constants at 0 K, a strain lowered the structure's energy, so it came out mechanically unstable. These values are for it undistorted.", "The formation energy is relative to hcp Sc (ferromagnetic in r²SCAN, unlike the real metal; the moments lower that metal by about 40 meV per Sc atom), bcc Nb and grey Sn.", "The magnetic order is undecided, since the lowest states are too close to rank with confidence. DFT often gives a metal weak moments that the real one lacks, so this one's may not be real."]}, "run_times": {"relaxation_and_ground_state": ["The learned potential PET-MAD, first guess at the structure, which DFT may not use (6 atoms): 9 s on 4 vCPUs (AMD EPYC).", "r²SCAN single point, 10 runs: from 6 s (6 atoms, 294 k-points, light settings) to 35 s (12 atoms, 144 k-points, spin-polarised, light settings) on 4 vCPUs (AMD EPYC), summing to 2.8 min.", "r²SCAN single point, 3 runs (spin-polarised): from 15 s (12 atoms, 144 k-points, light settings) to 45 s (24 atoms, 90 k-points, light settings) on 16 vCPUs, summing to 75 s.", "r²SCAN relaxation (6 atoms, 294 k-points, spin-polarised, 6 steps): 14 s on 16 vCPUs (AMD EPYC).", "r²SCAN single point with band energies (6 atoms, 648 k-points, bands at 160 k-points, spin-polarised): 10 s on 16 vCPUs (AMD EPYC).", "r²SCAN single point with density of states (6 atoms, 144 k-points, 1,152-point k-mesh for the density of states, spin-polarised): 15 s on 4 vCPUs (AMD EPYC).", "r²SCAN+SOC single point with density of states (6 atoms, 144 k-points, 1,152-point k-mesh for the density of states): 17 s on 16 vCPUs (AMD EPYC).", "Together these used 44 vCPU-minutes."]}}